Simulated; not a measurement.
{"formula": "La2MgO4", "space_group": "Cmce", "property": "surface energy and band edges", "of": {"face": "(1 1 1)", "terminations": ["Mg2O2, with O at 0.46 Å beneath it as cut", "O, with O at 0.42 Å and La at 0.86 Å beneath it as cut"]}, "method": {"name": "r²SCAN on a slab, with HSE06 for the band edges that are marked so", "program": "dft", "known_error": "In our tests on ten faces, ionisation energies were on average 0.4 eV off in HSE06 and 0.8 in r²SCAN, and up to 1.1 and 1.7 too low (MgO), and seven faces' affinities 0.3 and 0.4 eV off on average, and up to 0.9 and 1.2; the surface energy is untested."}, "notes": ["The cut breaks 23.4 La–O (2.48 to 3.21 Å) and 7.8 Mg–O (1.97 to 2.24 Å) bonds per nm², for the two new faces together.", "The slab's two sides differ, so its energy and stress are their means, and any pair of numbers is in the order of the terminations.", "The slab is bare and stoichiometric. A learned potential (PET-OMat) chose its cut and starting positions, from which r²SCAN relaxed it, with its middle held. A reconstruction may have been missed.", "The remaining notes are on the crystal's structure and ground state.", "The gap in r²SCAN is typically 20 to 30% too narrow, by our tests."], "structure": {"cell": {"a": 5.51, "b": 12.469, "c": 5.601}, "sites": [["La", "8f", 0, 0.1375, 0.4891], ["Mg", "4a", 0, 0, 0], ["O", "8e", 0.25, 0.4861, 0.25], ["O", "8f", 0, 0.1776, 0.0559]], "relaxed_in": "r²SCAN", "starting_structure": "a calculated one from the Alexandria database", "slab": {"atoms": 70, "thickness_A": 18.7, "surface_cell": {"a": 6.82, "b": 7.86, "gamma": 106.5}}}, "values": {"mean_surface_energy_J_per_m2": 1.02, "ionisation_energy_eV": [5.3, 4.67], "electron_affinity_eV": [1.67, 1.04], "ionisation_energy_hse06_eV": [5.97, 5.31], "electron_affinity_hse06_eV": [1.3, 0.64], "mean_tensile_surface_stress_averaged_over_directions_N_per_m": 0.9, "outer_atoms_move_out_from_slab_middle_A": [{"O": {"least": -0.02, "greatest": 0.11}, "Mg": -0.07}, {"O": -0.86}]}, "ground_state": {"method": "r²SCAN", "program": "dft", "energy_above_hull_meV_per_atom": 35, "magnetic_order": "none"}, "notes_on_the_results": {"notes": ["Relaxing forms new La–O bonds of 2.46 Å in place of severed ones.", "Another cut of this face gives 1.2 J/m²."]}, "run_times": {"this_property": ["The learned potential PET-OMat, first guess at the structure, which DFT may not use (14 atoms): 10 s on 4 vCPUs (Intel Xeon).", "The learned potential PET-OMat, screening and relaxations of candidate slabs, 4 runs (at most 128 atoms): from 92 s (1 face) to 12 min (13 faces) on 16 vCPUs (AMD EPYC), summing to 18 min.", "r²SCAN relaxation in a fixed cell, 8 runs (9 k-points, cell with vacuum): from 12 s (28 atoms, 6 steps) to 97 s (70 atoms, 6 steps) on 16 vCPUs, summing to 5.9 min.", "r²SCAN single point, 8 runs (cell with vacuum): from 7 s (28 atoms, 16 k-points) to 51 s (70 atoms, 9 k-points) on 16 vCPUs, summing to 3.0 min.", "r²SCAN single point, 8 runs: from 7 s (14 atoms, 60 k-points) to 34 s (28 atoms, 9 k-points, cell with vacuum) on 4 vCPUs, summing to 2.6 min.", "r²SCAN single point with band energies, 4 runs (cell with vacuum): from 29 s (42 atoms, 12 k-points, bands at 29 k-points) to 45 s (70 atoms, 9 k-points, bands at 20 k-points) on 16 vCPUs (AMD EPYC), summing to 2.5 min.", "r²SCAN single point with band energies (14 atoms, 36 k-points, bands at 1 k-point): 6 s on 4 vCPUs (AMD EPYC).", "HSE06 single point (14 atoms, 36 k-points): 13 s on 16 vCPUs (AMD EPYC).", "HSE06 single point, 4 runs (cell with vacuum): from 25 s (28 atoms, 9 k-points) to 56 s (28 atoms, 6 k-points) on 16 vCPUs, summing to 2.7 min.", "Together these used 8.7 vCPU-hours.", "These runs were for 4 cuts of its faces together."]}}